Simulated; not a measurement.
{"formula": "In8Bi", "space_group": "I4/mmm", "property": "optical response and colour of a metal", "method": {"name": "r²SCAN", "program": "dft", "known_error": "In our tests on 21 metals, its reflectance near 633 nm missed the measured one by 4 percentage points in the median, but by 19 to 28 in copper, TiN and AuAl₂, and in an earlier test by 38 in VN."}, "notes": ["The spectrum is that of independent particles, without local fields or spin–orbit coupling. The free electrons' damping isn't calculated, but taken as 0.1 eV. The transitions between bands are smeared by 0.1 eV, and their lifetimes, which would smooth peaks and dips, are left out.", "A reflectance is a flat surface's at normal incidence, and the colour is that of its mirror reflection in daylight. They and ε are means over polarisations. The film is free-standing and has that mean ε, and the sunlight is AM1.5G. The sphere is far smaller than the wavelength, and a value for a range is a mean over photon energy.", "The lowest plasmon is taken as the first energy at which ε₁ rises through zero with an ε₂ under 2, or under 5 if that zero is sharp. The strongest peak of energy loss can lie far higher. Over 8 eV ε₁ often grazes zero, so the plasmon can be many eV wide, and another zero could have counted. Its energy hasn't been tested against measurement."], "structure": {"cell": {"a": 12.1, "c": 3.366}, "sites": [["In", "8h", 0.3317, 0.3317, 0], ["In", "8i", 0.3337, 0, 0], ["Bi", "2a", 0, 0, 0]], "relaxed_in": "r²SCAN", "starting_structure": "a calculated one from the Alexandria database"}, "values": {"unscreened_plasma_energy_of_free_electrons_eV": 7.39, "least_unscreened_plasma_energy_over_polarisations_eV": 7.15, "polarisation_of_plasmon_and_onset": "none, as they are those of the mean ε", "lowest_plasmon_eV": 11.11, "interband_onset_eV": null, "reflectance_percent": {"450 nm": 88, "550 nm": 87, "633 nm": 87, "650 nm": 87}, "permittivity_at_633_nm": {"ε1": -37, "ε2": 18}, "interband_ε2": {"0.5 eV": 260, "0.75 eV": 127, "1 eV": 61, "1.25 eV": 39, "1.5 eV": 27, "2 eV": 17, "3 eV": 5.3, "5 eV": 1.4}, "plasmonic_quality_−ε1/ε2_at_633_nm": 2.0, "colour_CIELAB": {"L*": 95, "a*": 0, "b*": 0, "C*": 0}, "sunlight_absorbed_by_an_opaque_piece_percent": 11, "daylight_through_a_10_nm_film_percent": 14, "width_of_hyperbolic_range_eV": 0.0, "absorption_of_a_small_sphere_in_water_um2_per_um3": {"400 to 700 nm": 4.6, "700 to 1350 nm": 1.1}, "mean_interband_ε2_from_800_to_2500_nm": 86}, "ground_state": {"method": "r²SCAN", "program": "dft", "energy_above_hull_meV_per_atom": 73, "magnetic_order": "none"}, "notes_on_the_results": {"notes": ["The free electrons' plasma energy is 7.39 eV (7.1 across c and 7.8 along c). With the transitions between bands, the lowest plasmon lies at 11.11 eV, where the mean ε₁ rises through zero and ε₂, with the free electrons' part, is 0.19.", "The mean ε₂ of the transitions between bands is already over 1 at 0.3 eV, the lowest energy that is looked at, so no onset is given. A clear window, in which it stays under 1 just above the plasmon, is looked for only where the plasmon lies under 5 eV.", "At 633 nm, depending on the polarisation, it reflects 83% across c and 93% along c, a contrast of 9 points by the unrounded values.", "The absorption of a small sphere of it in water has no strong, clear peak between 0.5 and 5 eV, but rises to 109 μm² per μm³ by 5 eV. The sphere's plasmon needs ε₁ near −3.5 and a small ε₂.", "The remaining notes are on the crystal's structure and ground state.", "Another structure of this formula, one from Alexandria in space group I4/mmm too but with its atoms arranged differently, lies 14 meV per atom below the crystal."]}, "run_times": {"this_property": ["r²SCAN single point with independent-particle optics (9 atoms, 375 k-points, 130 bands, k·p interpolation between the k-points): 74 s on 4 vCPUs (AMD EPYC)."]}}